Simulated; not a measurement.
{"formula": "Sc2Se3", "space_group": "C2/m", "property": "large polarons", "method": {"name": "r²SCAN, by Fröhlich's model and Feynman's solution of it, from the band masses, the Born charges and the vibrations at Γ", "program": "dft", "known_error": "In our tests on six simple semiconductors and halides, the electrons' coupling lay within 20% of the value that follows from measurements in five (listed by Devreese, arXiv:cond-mat/0004497) and was half of it in CuCl (whose measured phonon we took from memory), and holes, edges of d or f bands and compounds of Pb, Bi or Po weren't tested."}, "notes": ["Spin–orbit coupling is left out. Where an edge is made of the levels of Se, other than s levels, it can change that carrier's mass severalfold, and the other values change with the mass.", "Masses are in electron masses, at the polar phonons' energy from each band edge, and α is the Fröhlich coupling. The model leaves out short-range forces, which can trap a carrier whatever its α.", "Here k is in the reciprocal vectors of the cell that is given."], "caution": "Some of these results are doubtful; see the notes after them.", "values": {"electron_frohlich_coupling": null, "electron_polaron_binding_meV": null, "electron_polaron_mass_m_e": null, "hole_frohlich_coupling": 1.01, "hole_polaron_binding_meV": 36, "hole_polaron_mass_m_e": 0.59, "mean_longitudinal_polar_phonon_meV": 35}, "structure": {"cell": {"a": 6.67, "b": 11.542, "c": 6.666, "beta": 109.55}, "sites": [["Sc", "2a", 0, 0, 0], ["Sc", "2d", 0, 0.5, 0.5], ["Sc", "4g", 0, 0.3339, 0], ["Se", "4i", 0.2565, 0, 0.7514], ["Se", "8j", 0.2487, 0.3362, 0.7553]], "relaxed_in": "r²SCAN", "starting_structure": "a calculated one from the Alexandria database"}, "ground_state": {"method": "r²SCAN", "program": "dft", "energy_above_hull_meV_per_atom": 0, "magnetic_order": "none"}, "notes_on_the_results": {"notes": ["ε∞ is 8.45 and ε₀ is 22.6, and 1/ε∞ − 1/ε₀, as a mean over directions, is 0.0741. The longitudinal polar modes that screen most lie between 31 and 38 meV.", "Electrons, at the zone-boundary point k = (0, 1, 0): the conductivity mass is 0.43, and α uses ⟨√m⟩² = 0.51. Summed over the polar modes, α is 1.05, and with a mean phonon of 35 meV the length √(ħ/2mω) is 14.7 Å. The polaron is bound by 36.8 meV, and its mass is 0.55. With the band's anisotropy, the coupling is taken to add to the polaron's mass as α = 1.26 would in a round band. By direction and band, the masses run from about 0.30 to 2.1 or more, so one mass stands for them only roughly. None of these numbers for the electrons counts as a value, since in r²SCAN another valley at the zone-boundary point k = (0.5, 0.5, −0.5), or a flat stretch of the band, lies within 0.05 eV of their edge, and the model leaves that out.", "Holes, at Γ: the conductivity mass is 0.49, and α uses ⟨√m⟩² = 0.47, over 3 bands. Summed over the polar modes, α is 1.01, and with a mean phonon of 35 meV the length √(ħ/2mω) is 15.2 Å. The polaron is bound by 35.5 meV, and its mass is 0.59. By direction and band, the masses run from about 0.17 to 0.82 or more, so one mass stands for them only roughly.", "With so narrow a calculated gap, ε∞ and a light band's mass can be far off, and the polarons' values with them.", "The remaining notes are on the crystal's structure and ground state.", "At its size, the gap in r²SCAN is typically 20 to 40% too narrow, by our tests, and can be under half the real one."]}, "run_times": {"this_property": ["r²SCAN DFPT Γ-point phonons, permittivity and Born charges with their ground state (10 atoms, 4×4×4 k-mesh, 6×6×6 k-mesh for the density and further k-points of its own for the field's response): 92 s on 16 vCPUs (AMD EPYC).", "r²SCAN single point with band energies, 2 runs (10 atoms, 96 k-points, bands at 105 k-points): 9 to 10 s each on 16 vCPUs (AMD EPYC).", "r²SCAN single point with band energies, 3 runs (10 atoms, 96 k-points, bands at 8 k-points): 10 to 12 s each on 4 vCPUs (AMD EPYC), summing to 33 s.", "Together these used 32 vCPU-minutes."]}}